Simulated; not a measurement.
{"material": "amorphous SiO₂/largely crystalline HfO₂ with an oxide layer of 75% C and 25% La", "family": "dipole layers between amorphous silica and largely crystalline hafnia", "design": {"dopant": "La", "codopant": "C", "share": 75}, "added_cations_1e14_per_cm2": {"C": 5.44, "La": 1.81}, "method": "Learned potentials made this structure. NEP89 quenched the two films, and PET-MAD relaxed them, and then, with every mass set to 25 u, melted the middle of the stack at 5000 K, held it at 3200 K for 4.5 ps, cooled it to 1400 K in 9 ps and then to 100 K, and relaxed it. r²SCAN at 500 eV (PAW, Γ point, dipole correction) then relaxed it for up to 12 steps, towards 0.12 eV/Å. Atoms tagged 0 stayed where the potentials put them, and those tagged 2 moved as one body. The undoped stacks' and crystalline oxides' values were calculated beforehand in the DFT code, with the same PAW files. A threshold shift is the vacuum step of a blank, which is the same stack with a layer of HfO₂, less this stack's. In trials with C alone, no chain of bonds joined the silica to the hafnia in 12 of 16 cells. The shift of such a cell is that of two separate faces with the oxide between them, and not of a bonded gate stack. About half of the carbon was free CO₂.", "check_against_measurements": "This method missed its check: for six elements, differences between mean shifts were 0.32 V off, where 0.25 was allowed and predicting no change gives 0.44. That supports a large change's direction, and not its size. The other quantities are unchecked.", "limits": "There is no silicon channel, gate metal or fixed charge, and the layer was put at the interface by hand. The potentials have no explicit long-range electrostatics. PET-MAD's energies favour large dipoles more than r²SCAN's do, so it probably exaggerates differences between layers. The slab's free faces can set its gap. The melt's height is fixed by an assumed volume for each oxide, which the added thickness mostly repeats.", "note": "This is one small glass. Its step scatters from glass to glass by 0.6 to 1.2 V, depending on the layer, so only the mean of many is a prediction. A state's shares are as the DFT code divides it among the atoms, and another division would give other shares.", "zero_of_the_shifts": "The blank only adds HfO₂ to HfO₂, which should shift nothing, yet its vacuum step lies 0.26 ± 0.05 V from that of the stack with no layer, for an unknown cause. So the zero of these shifts is unsure by about that much, and those from the blank were mostly more negative than the measured ones.", "r2SCAN": {"vacuum_step_hafnia_less_silica_eV": -2.01, "slab_gap_eV": 3.927, "highest_filled_state_shares": {"O": 0.93, "Si": 0.04, "Hf": 0.0, "La": 0.03, "C": 0.0}, "lowest_empty_state_shares": {"O": 0.42, "Si": 0.0, "Hf": 0.4, "La": 0.0, "C": 0.18}, "threshold_shift_V": 0.336, "largest_force_left_eV_per_angstrom": 0.698, "dopants": {"C": {"effective_coordination_number": 2.55, "oxygen_bond_angstrom": 1.239, "share_of_its_oxygens_on_Si": 0.13, "share_of_its_oxygens_on_Hf": 0.47}, "La": {"effective_coordination_number": 4.84, "oxygen_bond_angstrom": 2.343, "share_of_its_oxygens_on_Si": 0.3, "share_of_its_oxygens_on_Hf": 0.7}}, "Si_O_Si_bridges": 45, "oxygens_on_one_Si": 6, "O_O_bonds": 0}, "structure_from_the_learned_potentials": {"cell_angstrom": [10.5, 10.5, 30.0], "elements": "O O O Si O O O Si Si Si O O O O Si O O O O O O O O O O Si Si O O O Si Si O Si O O Si O O O Si Si Si O Si O O Si O O O O O O O O Si O Si O O Si Si O Si O Si Si O Si O O O Hf O O Hf O O Hf O O O Hf O O Hf Hf Hf O O Hf Hf O O O Hf Hf O O O O O O O Hf O Hf Hf Hf O O O O O O O Hf O O Hf O O Hf O Hf O O O Hf Hf O Hf O O O O O O O O Hf Hf O La O O O O C C O C O O O La O C C C O O O O O O", "tags": "10011101101011011000001010011010111000100000101001110010001011000011011122122111111212222111221121222212211112121222111122112111111121211222212111111111111111111111111", "positions_angstrom": [[8.635, 10.274, 11.784], [8.244, 7.063, 5.063], [1.873, 1.411, 6.882], [2.183, 4.588, 10.705], [2.098, 4.786, 12.278], [2.259, 6.069, 10.012], [1.326, 9.439, 7.151], [7.103, 6.372, 10.64], [10.236, 2.908, 9.462], [7.905, 9.722, 8.358], [7.714, 2.365, 11.891], [9.821, 8.393, 6.341], [8.13, 7.598, 11.085], [2.114, 2.225, 13.645], [4.308, 3.884, 6.271], [1.748, 0.181, 11.947], [5.956, 3.148, 9.977], [9.495, 9.501, 8.688], [7.973, 9.884, 5.147], [5.726, 4.216, 5.548], [7.394, 2.097, 5.415], [3.8, 10.243, 7.376], [4.659, 1.062, 14.194], [7.485, 3.846, 7.464], [7.379, 5.985, 9.1], [7.238, 3.66, 5.851], [0.405, 1.994, 6.631], [1.117, 3.566, 9.984], [5.408, 3.451, 12.636], [1.698, 5.361, 7.618], [5.084, 8.192, 11.816], [2.68, 9.256, 7.999], [3.62, 3.911, 10.407], [2.44, 9.423, 11.188], [9.765, 1.745, 10.455], [7.784, 0.582, 7.477], [1.443, 4.853, 6.087], [3.001, 4.612, 5.577], [4.059, 9.31, 11.258], [8.394, 4.509, 5.073], [8.338, 4.94, 8.322], [3.43, 1.327, 7.271], [1.965, 6.646, 8.557], [0.536, 7.417, 8.614], [7.628, 9.161, 11.223], [4.382, 4.26, 7.875], [9.221, 4.169, 9.412], [0.031, 8.687, 7.744], [7.431, 8.528, 7.319], [2.202, 9.528, 9.582], [1.958, 8.112, 12.111], [6.374, 9.063, 12.259], [0.649, 3.451, 5.994], [0.347, 5.81, 5.284], [7.108, 9.68, 9.751], [4.195, 2.248, 6.184], [9.213, 5.822, 5.599], [9.158, 5.789, 7.226], [6.545, 3.476, 11.511], [9.852, 1.128, 5.751], [4.336, 7.437, 13.058], [1.169, 1.055, 13.201], [8.248, 0.815, 5.923], [3.086, 7.684, 7.938], [8.273, 8.459, 5.904], [10.147, 2.132, 8.026], [2.783, 7.697, 13.465], [4.503, 3.301, 9.224], [3.798, 1.894, 8.744], [8.996, 1.369, 11.815], [2.373, 6.668, 14.617], [5.607, 7.043, 10.794], [9.074, 1.049, 22.662], [5.151, 9.886, 23.362], [4.804, 4.261, 19.033], [3.877, 2.743, 24.56], [5.35, 6.206, 23.05], [7.403, 9.438, 20.884], [9.409, 7.939, 22.183], [3.499, 4.343, 20.53], [9.772, 7.729, 19.116], [7.193, 5.692, 19.805], [1.86, 2.348, 21.12], [2.77, 7.769, 24.306], [1.79, 4.441, 19.516], [0.982, 4.419, 22.867], [5.244, 2.673, 23.02], [7.704, 1.006, 24.198], [0.313, 6.415, 22.85], [1.992, 7.69, 18.759], [0.919, 6.004, 17.228], [8.16, 0.878, 20.656], [2.53, 4.422, 24.169], [3.331, 9.724, 24.755], [8.85, 3.826, 22.389], [7.075, 6.923, 22.058], [10.412, 2.617, 23.127], [0.874, 2.605, 19.391], [5.95, 8.155, 23.851], [6.799, 5.994, 24.547], [3.736, 4.326, 22.524], [6.265, 4.392, 22.643], [4.074, 6.264, 17.186], [8.664, 9.527, 24.16], [1.076, 8.364, 23.397], [2.398, 7.04, 16.704], [8.854, 0.864, 16.054], [5.861, 9.567, 19.487], [8.373, 4.159, 20.294], [7.925, 7.628, 23.721], [2.032, 9.614, 20.757], [9.073, 2.676, 24.679], [0.838, 3.34, 17.263], [1.399, 2.752, 24.732], [1.501, 6.178, 24.611], [1.054, 0.76, 23.191], [4.553, 0.668, 19.011], [8.181, 7.434, 20.356], [5.827, 3.042, 16.929], [6.89, 7.928, 18.796], [10.162, 9.856, 22.598], [3.804, 7.796, 22.648], [1.679, 9.127, 16.222], [5.721, 2.357, 19.101], [6.088, 0.063, 24.937], [5.468, 6.312, 18.668], [4.449, 8.169, 19.016], [4.492, 2.522, 20.828], [4.46, 6.178, 20.662], [3.186, 7.965, 20.605], [0.61, 6.187, 19.257], [9.902, 10.272, 20.657], [7.836, 4.32, 24.045], [1.959, 1.055, 18.904], [6.367, 0.945, 22.633], [1.645, 6.643, 21.135], [6.582, 5.177, 17.084], [6.598, 2.759, 24.528], [9.229, 6.052, 24.057], [3.754, 0.947, 22.684], [3.955, 6.034, 24.569], [3.182, 0.788, 20.582], [2.63, 1.142, 24.33], [7.353, 3.513, 18.392], [3.543, 3.91, 13.738], [10.119, 1.474, 12.994], [1.062, 0.05, 14.636], [4.683, 9.649, 21.159], [7.198, 4.996, 11.485], [1.826, 9.627, 15.062], [5.806, 0.848, 14.182], [9.609, 2.427, 20.322], [6.599, 3.958, 17.377], [9.669, 5.722, 20.785], [10.153, 7.989, 14.258], [9.086, 6.016, 13.672], [0.567, 9.643, 18.696], [7.091, 0.695, 18.97], [10.144, 3.637, 17.422], [9.343, 1.562, 16.878], [9.62, 7.0, 13.96], [7.041, 2.633, 20.706], [9.22, 3.023, 16.693], [6.934, 0.627, 14.186], [9.954, 1.268, 17.969], [9.781, 4.378, 18.446], [2.803, 9.201, 14.307]]}, "structure_after_r2SCAN": {"cell_angstrom": [10.5, 10.5, 30.0], "elements": "O O O Si O O O Si Si Si O O O O Si O O O O O O O O O O Si Si O O O Si Si O Si O O Si O O O Si Si Si O Si O O Si O O O O O O O O Si O Si O O Si Si O Si O Si Si O Si O O O Hf O O Hf O O Hf O O O Hf O O Hf Hf Hf O O Hf Hf O O O Hf Hf O O O O O O O Hf O Hf Hf Hf O O O O O O O Hf O O Hf O O Hf O Hf O O O Hf Hf O Hf O O O O O O O O Hf Hf O La O O O O C C O C O O O La O C C C O O O O O O", "tags": "10011101101011011000001010011010111000100000101001110010001011000011011122122111111212222111221121222212211112121222111122112111111121211222212111111111111111111111111", "positions_angstrom": [[8.553, 10.297, 11.794], [8.244, 7.063, 5.063], [1.873, 1.411, 6.882], [2.174, 4.571, 10.692], [2.079, 4.76, 12.259], [2.261, 6.058, 10.007], [1.326, 9.439, 7.151], [7.034, 6.389, 10.623], [10.223, 2.898, 9.458], [7.905, 9.722, 8.358], [7.706, 2.426, 11.836], [9.821, 8.393, 6.341], [8.051, 7.603, 11.113], [2.014, 2.238, 13.758], [4.308, 3.884, 6.271], [1.722, 0.313, 11.898], [5.942, 3.156, 9.966], [9.495, 9.501, 8.688], [7.973, 9.884, 5.147], [5.726, 4.216, 5.548], [7.394, 2.097, 5.415], [3.8, 10.243, 7.376], [4.424, 0.911, 14.204], [7.485, 3.846, 7.464], [7.373, 5.984, 9.102], [7.238, 3.66, 5.851], [0.405, 1.994, 6.631], [1.104, 3.551, 9.983], [5.383, 3.378, 12.65], [1.698, 5.361, 7.618], [4.985, 8.211, 11.758], [2.68, 9.256, 7.999], [3.61, 3.911, 10.392], [2.376, 9.559, 11.105], [9.743, 1.72, 10.429], [7.784, 0.582, 7.477], [1.443, 4.853, 6.087], [3.001, 4.612, 5.577], [3.987, 9.363, 11.22], [8.394, 4.509, 5.073], [8.338, 4.94, 8.322], [3.43, 1.327, 7.271], [1.965, 6.646, 8.557], [0.536, 7.417, 8.614], [7.556, 9.168, 11.234], [4.382, 4.26, 7.875], [9.213, 4.165, 9.415], [0.031, 8.687, 7.744], [7.431, 8.528, 7.319], [2.168, 9.659, 9.518], [1.781, 8.213, 11.864], [6.275, 9.062, 12.246], [0.649, 3.451, 5.994], [0.347, 5.81, 5.284], [7.086, 9.677, 9.743], [4.195, 2.248, 6.184], [9.213, 5.822, 5.599], [9.158, 5.789, 7.226], [6.495, 3.486, 11.504], [9.852, 1.128, 5.751], [4.131, 7.425, 12.925], [1.093, 1.123, 13.172], [8.248, 0.815, 5.923], [3.086, 7.684, 7.938], [8.273, 8.459, 5.904], [10.147, 2.132, 8.026], [2.548, 7.69, 13.187], [4.494, 3.301, 9.218], [3.798, 1.894, 8.744], [8.938, 1.39, 11.777], [1.864, 6.656, 14.177], [5.537, 7.079, 10.732], [8.001, 0.69, 21.965], [4.077, 9.527, 22.666], [3.996, 3.829, 18.341], [2.804, 2.384, 23.864], [4.276, 5.848, 22.354], [6.622, 9.161, 20.075], [8.356, 7.574, 21.492], [2.654, 3.877, 19.826], [8.874, 7.394, 18.439], [6.313, 5.265, 19.174], [1.3, 2.156, 20.315], [1.697, 7.41, 23.61], [0.974, 4.173, 18.796], [-0.091, 4.06, 22.171], [4.17, 2.314, 22.323], [6.631, 0.648, 23.502], [-0.761, 6.057, 22.153], [1.102, 7.325, 18.142], [0.09, 5.648, 16.587], [7.482, 0.501, 19.675], [1.457, 4.063, 23.473], [2.258, 9.365, 24.059], [7.759, 3.55, 21.712], [6.003, 6.632, 21.325], [9.338, 2.259, 22.43], [0.065, 2.356, 18.79], [4.876, 7.796, 23.155], [5.725, 5.635, 23.851], [2.663, 3.968, 21.828], [5.191, 4.033, 21.946], [3.247, 5.713, 16.552], [7.591, 9.169, 23.464], [0.002, 8.005, 22.701], [1.642, 6.678, 16.194], [8.319, 0.061, 15.902], [4.996, 9.185, 18.77], [7.519, 3.786, 19.648], [6.852, 7.269, 23.025], [1.226, 9.284, 19.94], [8.0, 2.318, 23.983], [0.02, 2.845, 16.54], [0.326, 2.393, 24.036], [0.427, 5.819, 23.914], [-0.019, 0.402, 22.495], [3.693, 0.303, 18.271], [7.28, 7.048, 19.686], [5.026, 2.78, 16.137], [5.997, 7.507, 18.139], [9.088, 9.498, 21.902], [2.73, 7.438, 21.952], [1.322, 8.864, 15.906], [4.909, 1.963, 18.358], [5.014, -0.295, 24.241], [4.595, 5.906, 18.033], [3.562, 7.774, 18.274], [3.791, 2.108, 20.154], [3.522, 5.781, 19.959], [2.272, 7.58, 19.908], [-0.276, 5.866, 18.602], [9.148, 9.886, 19.975], [6.763, 3.961, 23.349], [1.033, 0.746, 18.223], [5.294, 0.586, 21.937], [0.641, 6.37, 20.477], [5.802, 4.889, 16.4], [5.524, 2.4, 23.832], [8.155, 5.694, 23.361], [2.68, 0.588, 21.988], [2.882, 5.676, 23.872], [2.36, 0.428, 19.83], [1.556, 0.784, 23.634], [6.536, 3.161, 17.635], [3.509, 3.894, 13.762], [10.045, 1.532, 12.965], [0.873, 0.003, 14.508], [3.82, 9.253, 20.447], [7.086, 5.034, 11.501], [1.593, 9.512, 14.841], [5.576, 0.888, 14.065], [9.043, 2.196, 20.108], [5.806, 3.657, 16.653], [8.762, 5.375, 20.101], [9.39, 7.597, 14.661], [8.636, 5.439, 14.287], [-0.268, 9.294, 17.95], [6.206, 0.274, 18.117], [9.338, 3.087, 16.758], [8.481, 1.045, 16.571], [9.017, 6.51, 14.479], [6.333, 2.153, 19.864], [8.416, 2.336, 16.069], [6.717, 0.844, 13.945], [8.791, 1.024, 17.876], [8.967, 3.809, 17.783], [2.594, 9.144, 14.114]]}, "run_times": ["melt and quench of 2 cells with the learned potential PET-MAD, 64 runs (167 atoms): 2,798 to 6,594 s each on 4 vCPUs (AMD EPYC, Intel Xeon).", "r²SCAN relaxation, 121 runs (167 atoms): 194 to 1,022 s each on 16 vCPUs (AMD EPYC, Intel Xeon).", "HSE06 single point, 4 runs (167 atoms): 457 to 934 s each on 16 vCPUs (AMD EPYC, Intel Xeon)."]}